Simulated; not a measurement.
{"formula": "CrZr2S4", "space_group": "C2/m", "property": "magnetic moments under pressure", "method": {"name": "r²SCAN, from cells of slightly less and more volume with the shape and atoms relaxed, at 0 K", "program": "dft", "known_error": "In our tests of r²SCAN on three strongly magnetic metals, the net moment's fall with pressure was within 12% of the measured one in two of them, but three times too small in YFe₂, and in 29 crystals whose d ln m/d ln V was 1 or more, another meta-GGA found no magnetic order in half, and typically differed by a factor of two in the rest."}, "notes": ["The remaining notes are on the crystal's structure and ground state.", "Without a U, r²SCAN can turn an insulating sulfide or selenide with moments into a metal, as r²SCAN did GaV₄S₈ in our tests, though most such metals had no gap in HSE06 either.", "r²SCAN can give a metal moments that are too large, or that the real one lacks, and can choose the wrong order.", "r²SCAN puts the magnetic metals Cr, Fe and Co too low in energy beside many of their compounds, so this crystal's energy above the hull may be too high."], "values": {"log_moment_slope_with_log_volume": 0.73, "hydrostatic_bulk_modulus_GPa": 67.6}, "structure": {"cell": {"a": 13.616, "b": 3.583, "c": 6.215, "beta": 116.79}, "sites": [["Cr", "2a", 0, 0, 0], ["Zr", "4i", 0.2587, 0, 0.2553], ["S", "4i", 0.1198, 0, 0.7989], ["S", "4i", 0.3766, 0, 0.7178]], "relaxed_in": "r²SCAN", "starting_structure": "a calculated one from the Alexandria database"}, "ground_state": {"method": "r²SCAN", "program": "dft", "energy_above_hull_meV_per_atom": 8, "magnetic_order": "antiferromagnetic"}, "notes_on_the_results": {"notes": ["With 2% less and more volume (steps of 0.02 in ln V), and the shape and atoms relaxed, in the same magnetic order, the pressure changes by +1.42 and −1.28 GPa, which is a bulk modulus of 67.6 GPa. Each 1% of volume changes a by 0.35%, b by 0.27% and c by 0.32%, and the angles too.", "The integral of the spin density's size, which is 0.63 μB per atom, changes by −1.53% when squeezed and by +1.41% when stretched, so d ln m/d ln V is 0.73."]}, "run_times": {"this_property": ["r²SCAN relaxation in a fixed cell, 7 runs (14 atoms, 324 k-points, spin-polarised): from 26 s (3 steps) to 44 s (4 steps) on 16 vCPUs, summing to 3.9 min."]}}